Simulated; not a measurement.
{"formula": "Li3Ba2NbN4", "space_group": "C2/c", "property": "band gap", "method": {"name": "HSE06, without phonons or spin–orbit coupling, but for the values that name the coupling", "program": "dft", "known_error": "In our tests on 150 semiconductors to which it gave 1 to 4 eV, HSE06 missed the measured gap by 0.3 eV on average, and was up to about 1 eV too narrow in ionic ones."}, "notes": ["HSE06's band edges were sought on its k-mesh, at points where the ground state's bands lie at or near their edges, and where its own levels pointed to a narrower gap. So a place that symmetry doesn't fix is usually taken from those bands, and is only rough.", "Coordinates of k are in the reciprocal axes of the conventional cell."], "values": {"band_gap_eV": 3.42, "gap_type": "indirect", "valence_top_at": "near k = (0.5, 0.39, −0.54)", "conduction_bottom_at": "near k = (0.15, 0, −0.42)", "least_direct_gap_eV": 3.55, "least_direct_gap_at": "near k = (0.17, 0, −0.33)", "band_gap_with_spin_orbit_eV": 3.42}, "structure": {"cell": {"a": 11.245, "b": 5.653, "c": 11.049, "beta": 118.75}, "sites": [["Li", "4e", 0, 0.1145, 0.25], ["Li", "8f", 0.1777, 0.2077, 0.544], ["Ba", "8f", 0.1518, 0.2821, 0.1113], ["Nb", "4e", 0, 0.6357, 0.25], ["N", "8f", 0.0777, 0.1611, 0.6624], ["N", "8f", 0.1376, 0.4282, 0.3873]], "relaxed_in": "r²SCAN", "starting_structure": "a calculated one from the Materials Project"}, "ground_state": {"method": "r²SCAN", "program": "dft", "energy_above_hull_meV_per_atom": 4, "band_gap_eV": 2.82, "magnetic_order": "none"}, "notes_on_the_results": {"notes": ["Spin–orbit coupling doesn't change the gap in r²SCAN on this structure, and so is taken not to change HSE06's."]}, "run_times": {"this_property": ["HSE06 single point with band energies (20 atoms, 30 k-points, bands at 9 k-points): 32 s on 16 vCPUs (AMD EPYC).", "r²SCAN+SOC single point with band energies (20 atoms, 30 k-points, with a search for the band edges over many further k-points): 24 s on 16 vCPUs (AMD EPYC).", "Together these used 15 vCPU-minutes.", "Of these, the runs added for a study of the band edges with spin–orbit coupling (methods run: r²SCAN+SOC) used 6.4 vCPU-minutes.", "A calculation may also rest on runs that weren't added for it."]}}